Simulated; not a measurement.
{"formula": "MgAuIn", "space_group": "F-43m", "property": "Mössbauer parameters", "of": {"nucleus": "197Au"}, "method": {"name": "r²SCAN", "program": "dft", "known_error": "In our tests on ten salts, and no alloy, its splittings missed the measured ones by 0.4 mm/s on average, and by as much where they were small."}, "notes": ["The parameters are for atoms at rest. They are calculated with harder PAW data than usual. Velocities are for the γ ray of 77.3 keV.", "The line was fitted to shifts from −1.47 to +2.45 mm/s, so one outside that range may be further off.", "The values leave out spin–orbit coupling."], "values": {"sites": {"Au": {"isomer_shift_mm_per_s": null, "quadrupole_splitting_mm_per_s": 0}}}, "structure": {"cell": {"a": 6.452}, "sites": [["Mg", "4a", 0, 0, 0], ["Au", "4c", 0.25, 0.25, 0.25], ["In", "4b", 0.5, 0.5, 0.5]], "relaxed_in": "r²SCAN", "starting_structure": "a calculated one, made by putting other elements into a structure from the Materials Project or the Crystallography Open Database and relaxing it with the learned potential PET-OMat"}, "ground_state": {"method": "r²SCAN", "program": "dft", "energy_above_hull_meV_per_atom": 0, "magnetic_order": "none"}, "notes_on_the_results": {"notes": ["At Au the isomer shift comes out as +5.05 mm/s.", "By Löwdin's projections, Au's d orbitals hold 9.70 electrons. These counts move charge from anions to cations, so they compare only between sites with like neighbours, and to about 0.03 electron.", "The isomer shift is against a source in Pt, from the density at the nucleus by a straight line that is fitted to the measured shifts of 12 sites. It misses those by nearly a fifth of their range, so the shift isn't given as a value."]}, "run_times": {"this_property": ["r²SCAN single point with electric field gradients, 2 runs (3 atoms, 800 eV cutoff): 21 s (18×18×18 k-mesh) and 52 s (25×25×25 k-mesh) on 4 vCPUs (AMD EPYC).", "r²SCAN single point (3 atoms, 15×15×15 k-mesh): 8 s on 4 vCPUs (AMD EPYC).", "Together these used 5.4 vCPU-minutes."]}}